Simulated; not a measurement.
{"formula": "Ba2Bi4Sb", "space_group": "I4/mmm", "property": "electric field gradients and quadrupole couplings", "method": {"name": "r²SCAN+rVV10", "program": "dft", "known_error": "In our tests on 74 crystals, 83 quadrupole couplings of various elements lay typically 10% from the measured ones, and within 25% four times in five, though small ones can be far off."}, "notes": ["The gradients are for atoms at rest. Vzz is the tensor's principal value of largest size. A coupling is the size of eQVzz/h, for the isotope's tabulated quadrupole moment Q (Stone, IAEA, INDC(NDS)-0833, 2021, and for Bi arXiv:2503.19488). The gradients are calculated with harder PAW data than usual, which can change the gradients at elements other than Bi by about a tenth.", "Spin–orbit coupling is left out, which can move the gradients at and beside Bi and Sb. In our tests it moved some heavy elements' by next to nothing, and Bi's in Bi₂Se₃ by over half."], "caution": "Some of these results are doubtful; see the notes after them.", "structure": {"cell": {"a": 6.864, "c": 10.808}, "sites": [["Ba", "4c", 0, 0.5, 0], ["Bi", "8f", 0.25, 0.25, 0.25], ["Sb", "2a", 0, 0, 0]], "relaxed_in": "r²SCAN+rVV10", "starting_structure": "a calculated one from the Alexandria database"}, "values": {"sites": {"Ba": {"Vzz_1e21_V_per_m2": 7.17, "asymmetry": 0.75, "isotope": "137Ba", "quadrupole_coupling_size_MHz": 40.9, "highest_NQR_line_MHz": 22.3}, "Bi": {"Vzz_1e21_V_per_m2": -73.4, "asymmetry": 0.84, "Vzz_axis": "at 80° to its shortest bond (to Bi)", "isotope": "209Bi", "quadrupole_coupling_size_MHz": 749, "highest_NQR_line_MHz": 117}, "Sb": {"Vzz_1e21_V_per_m2": 32.6, "asymmetry": 0.0, "isotope": "121Sb", "quadrupole_coupling_size_MHz": 428, "highest_NQR_line_MHz": 128}}}, "ground_state": {"method": "r²SCAN+rVV10", "program": "dft", "energy_above_hull_meV_per_atom": 140, "magnetic_order": "none"}, "notes_on_the_results": {"notes": ["By Löwdin's projections, Bi's p orbital along the axis of Vzz holds 1.29 electrons, and the two across it 0.98 each on average. These counts move charge from anions to cations, so they compare only between sites with like neighbours, and to about 0.03 electron. In our tests such counts followed large changes of a gradient, but not always those of about 10%.", "At Ba and Sb, a coarser mesh of k-points may change the gradient by up to a quarter, or by 0.04 × 10²¹ V/m² where it is small.", "Where the asymmetry is near 1, Vzz's sign and axis say little."]}, "run_times": {"this_property": ["r²SCAN+rVV10 single point with electric field gradients, 2 runs (7 atoms, 800 eV cutoff): 28 s (800 k-points) and 48 s (1,600 k-points) on 16 vCPUs (AMD EPYC).", "r²SCAN+rVV10 single point (7 atoms, 7×7×7 k-mesh): 25 s on 4 vCPUs (AMD EPYC).", "Together these used 22 vCPU-minutes."]}}